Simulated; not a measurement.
{"formula": "CsRb2PuCl5", "space_group": "Immm", "property": "Bader charges", "method": {"name": "r²SCAN+U (U = 1 eV on Pu), with Bader's analysis of the density", "program": "our DFT code", "known_error": "In our tests on over 100 crystals, our DFT code's and VASP's mean charges of an element differed by 0.01 e in the median, and by about 0.3 e at most, in perchlorates, where our DFT code's match a calculation with all the electrons."}, "notes": ["A Bader charge is not an oxidation state: in a salt it's usually smaller, and in an alloy it also counts how the atoms share the space.", "Our own script averages the atoms' charges, and gives any maximum of the density on a bond between two like atoms of a non-metal or metalloid to those atoms.", "The values leave out spin–orbit coupling.", "The remaining notes are on the crystal's structure and ground state.", "In our tests, r²SCAN+U put plutonium's dihalides, Pu₂Cl₅ and Pu₂Br₅ 40 to 110 meV per atom below mixtures of the metal and the trihalide. That is doubtful, since a study of the phase diagram of Pu and PuCl₃ found no lower chloride (Los Alamos report LADC-5728).", "The ground state's moments on plutonium are the spins alone, without the orbital moments that spin–orbit coupling brings. The real moments on plutonium, and their order, may be quite different, and in many such metals they vanish.", "r²SCAN+U can choose the wrong magnetic order, or give one to a crystal that really has none."], "caution": "The crystal's structure or ground state is in some doubt; see the notes after the results.", "values": {"mean_charges_e": {"Cs": 0.9, "Rb": 0.87, "Pu": 1.56, "Cl": -0.84}, "mean_basin_volumes_Å3": {"Cs": 43.6, "Rb": 29.2, "Pu": 23.0, "Cl": 37.7}}, "structure": {"cell": {"a": 5.502, "b": 7.773, "c": 15.904}, "sites": [["Cs", "2a", 0, 0, 0], ["Rb", "4j", 0.5, 0, 0.2939], ["Pu", "2c", 0.5, 0.5, 0], ["Cl", "2d", 0.5, 0, 0.5], ["Cl", "8l", 0, 0.2482, 0.3677]], "relaxed_in": "r²SCAN+U (U = 1 eV on Pu)", "starting_structure": "a calculated one from the Alexandria database"}, "ground_state": {"method": "r²SCAN+U", "program": "our DFT code", "energy_above_hull_meV_per_atom": 34, "magnetic_order": "ferromagnetic", "kind_of_order_is_decided_in_this_method": false}, "notes_on_the_results": {"notes": ["The basins leave out 8% of the cell, where the density is under 0.001 electrons per bohr³.", "The remaining notes are on the crystal's structure and ground state.", "The lowest calculated mixture of competing phases rests on the fitted energy of Pu, with which that metal's compounds can be off by 1 eV for each of its atoms. Alloys and other metal-rich compounds of Pu are left out in r²SCAN+U, and one of them might lower the mixture.", "The magnetic order is undecided, since the lowest states are too close to rank with confidence."]}, "run_times": {"this_property": ["Our DFT code, r²SCAN+U single point with Bader charges (9 atoms, 480 k-points, spin-polarised): 2.2 min on 16 vCPUs (Intel Xeon)."]}}